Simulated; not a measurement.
{"formula": "CaCO3", "space_group": "R-3c", "property": "core-level shift in X-ray photoemission", "of": {"line": "C 1s", "reference": "graphite, in space group 194"}, "method": {"name": "r²SCAN without spin–orbit coupling, with a core electron taken out of one atom in a supercell of 80 atoms, and the valence electrons relaxed (ΔSCF). Our own script subtracts the reference crystal's result", "program": "VASP 6.6.1, with our DFT code and pydefect 0.10.1 for a charged supercell's images", "known_error": "In our tests on 16 lines of oxides with a gap, 11 shifts were 0.4 to 1.5 eV above the measured ones, by 1.1 on average, and the others, which were Ti's and those of the narrow-gap Bi₂O₂Se, were up to 0.8 below them."}, "notes": ["The hole leaves the supercell charged. The screening part includes a correction of +0.77 eV for its periodic images, with the electrons' permittivity of 2.3 to 2.8 that our DFT code gives in r²SCAN.", "Counted from the valence band's top, as the known error's measurements of such crystals are too, a shift tells as much of that top as of the atom's charge. Counted from the Fermi level, as most spectra are, the line would lie higher by up to that top's real distance from the conduction band. The top is r²SCAN's, whose error differs between kinds of state, so a small shift between two crystals with unlike tops may be the functional's.", "A positive shift is a higher binding energy than the reference's. The initial-state part is from the level's depth in the ground state, and the screening part is positive where the hole is screened less well than in the reference. Satellites, vibrations and surfaces are left out.", "The level's depth is from the crystal's own cell, and the screening part from two runs of the supercell with the same settings, with the hole and without. There the hole's atom is a species of its own, and the others may have softer PAW files.", "The reference was calculated at its measured structure.", "The remaining notes are on the crystal's structure and ground state.", "The gap in r²SCAN is typically 20 to 30% too narrow, by our tests."], "structure": {"cell": {"a": 5.003, "c": 16.97}, "sites": [["Ca", "6b", 0, 0, 0], ["C", "6a", 0, 0, 0.25], ["O", "18e", 0.2571, 0, 0.25]], "relaxed_in": "r²SCAN", "starting_structure": "a measured one from the Crystallography Open Database"}, "values": {"binding_energy_from_the_valence_band_top_eV": 287.81, "binding_energy_shift_eV": 3.41, "initial_state_part_eV": 1.34, "screening_part_eV": 2.06, "counted_from": "the valence band's top", "reference_counted_from": "the Fermi level"}, "ground_state": {"method": "r²SCAN", "program": "our DFT code", "energy_above_hull_meV_per_atom": 0, "magnetic_order": "none"}, "run_times": {"this_property": ["Our DFT code, r²SCAN DFPT permittivity and Born charges with their ground state (10 atoms, 108 k-points): 27 s on 16 vCPUs (AMD EPYC).", "pydefect, image-charge correction: 2 s on 4 vCPUs (AMD EPYC).", "Its runs, timed or not, include those on its reference."]}}